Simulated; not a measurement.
{"formula": "CsNpO4", "space_group": "P4/mmm", "property": "spin–orbit splittings at the band edges", "method": {"name": "r²SCAN with spin–orbit coupling", "program": "dft", "known_error": "In our tests on 11 semiconductors with no atom heavier than tellurium, r²SCAN's split-off energies were typically 5% under the measured ones (in Carrier and Wei, arXiv:cond-mat/0403409), while its gaps are usually too narrow, and its spin splittings have had only one test against measurement (Sakano et al., arXiv:1205.3005)."}, "notes": ["The bands, and so the gap, were made self-consistent with spin–orbit coupling, with no atom moved.", "The crystal has an inversion, which with time reversal keeps every level twofold, so no band's spins are split.", "The remaining notes are on the crystal's structure and ground state.", "Where empty 5f levels set the gap, that in r²SCAN can be far narrower than a hybrid functional's, and we haven't tested it against measurement.", "With spin–orbit coupling a gap in r²SCAN is usually too narrow, so it needn't be nearer the real one than the gap without."], "structure": {"cell": {"a": 4.209, "c": 6.45}, "sites": [["Cs", "1a", 0, 0, 0], ["Np", "1d", 0.5, 0.5, 0.5], ["O", "2e", 0, 0.5, 0.5], ["O", "2h", 0.5, 0.5, 0.217]], "relaxed_in": "r²SCAN", "starting_structure": "a calculated one from the Alexandria database"}, "values": {"r²SCAN_gap_without_the_coupling_eV": 1.01, "r²SCAN_gap_with_the_coupling_eV": 0.45, "valence_top_at": "Γ", "conduction_bottom_at": "A", "valence_spin_splitting_meV": 0, "valence_spin_splitting_coefficient_α_eV_Å": 0, "conduction_spin_splitting_meV": 0, "conduction_spin_splitting_coefficient_α_eV_Å": 0}, "ground_state": {"method": "r²SCAN", "program": "dft", "energy_above_hull_meV_per_atom": 26, "magnetic_order": "none"}, "notes_on_the_results": {"notes": ["Without the coupling, the valence edge at Γ has three levels within 313 meV. With it, the second pair of levels there lies 156 meV lower than the first, and the third 1.67 eV lower. The closest fit to one threefold level has a split-off energy of 1.57 eV. That doesn't count as a value, since levels so far apart may be unrelated, and fit by chance.", "Without the coupling, the conduction edge isn't a threefold level that lies clear of the other bands, so it gets no split-off energy.", "The remaining notes are on the crystal's structure and ground state.", "The crystal lies 26 meV per atom above another structure of this formula, one built by analogy with a form of BaNpO₄, in space group P2_1/c."]}, "run_times": {"this_property": ["r²SCAN+SOC single point with band energies (6 atoms, 72 k-points, with a search for the band edges over many further k-points): 30 s on 16 vCPUs (Intel Xeon)."]}}